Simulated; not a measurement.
{"formula": "Sc2PdZn3", "space_group": "Fmmm", "property": "electric field gradients and quadrupole couplings", "method": {"name": "r²SCAN", "program": "our DFT code", "known_error": "In our tests on 74 crystals, 83 quadrupole couplings of various elements lay typically 10% from the measured ones, and within 25% four times in five, though small ones can be far off."}, "notes": ["The gradients are for atoms at rest. Vzz is the tensor's principal value of largest size. A coupling is the size of eQVzz/h, for the isotope's tabulated quadrupole moment Q (Stone, IAEA, INDC(NDS)-0833, 2021). A site's number counts its element's sites in the structure's order.", "The gradient at Pd is what is left of large parts that cancel. In our repeats of gradients over 0.3 × 10²¹ V/m² that passed our other checks, our DFT code's and VASP's sizes differed by over a quarter at 3 of 36 sites of Pd and 12 of 55 of Pt."], "caution": "Some of these results are doubtful; see the notes after them.", "structure": {"cell": {"a": 6.14, "b": 8.766, "c": 15.125}, "sites": [["Sc", "8f", 0.25, 0.25, 0.25], ["Sc", "8g", 0.2462, 0, 0], ["Pd", "8i", 0, 0, 0.1662], ["Zn", "8i", 0, 0, 0.3354], ["Zn", "16m", 0, 0.2465, 0.4177]], "relaxed_in": "r²SCAN", "starting_structure": "a calculated one from the Alexandria database"}, "values": {"sites": {"Sc1": {"Vzz_1e21_V_per_m2": 1.07, "asymmetry": 0.3, "Vzz_axis": "along c", "isotope": "45Sc", "quadrupole_coupling_size_MHz": 5.7, "highest_NQR_line_MHz": 1.21}, "Sc2": {"Vzz_1e21_V_per_m2": 1.32, "asymmetry": 0.82, "Vzz_axis": "along b", "isotope": "45Sc", "quadrupole_coupling_size_MHz": 7.04, "highest_NQR_line_MHz": 1.4}, "Pd": {"Vzz_1e21_V_per_m2": 13.6, "asymmetry": 0.04, "isotope": "105Pd", "quadrupole_coupling_size_MHz": 216, "highest_NQR_line_MHz": 64.9}, "Zn1": {"Vzz_1e21_V_per_m2": 8.8, "asymmetry": 0.28, "isotope": "67Zn", "quadrupole_coupling_size_MHz": 25.9, "highest_NQR_line_MHz": 7.66}, "Zn2": {"Vzz_1e21_V_per_m2": 9.1, "asymmetry": 0.31, "isotope": "67Zn", "quadrupole_coupling_size_MHz": 26.8, "highest_NQR_line_MHz": 7.91}}}, "ground_state": {"method": "r²SCAN", "program": "our DFT code", "energy_above_hull_meV_per_atom": 41, "magnetic_order": "none"}, "notes_on_the_results": {"notes": ["At Pd, Zn1 and Zn2, a coarser mesh of k-points may change the gradient by up to a quarter, or by 0.04 × 10²¹ V/m² where it is small.", "Where the asymmetry is near 1, Vzz's sign and axis say little."]}, "run_times": {"this_property": ["Our DFT code, r²SCAN single point with electric field gradients, 2 runs (12 atoms): 8 s (504 k-points) and 21 s (1,008 k-points) on 16 vCPUs (AMD EPYC)."]}}